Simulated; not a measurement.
{"formula": "C18H16BrN", "space_group": "P-1", "property": "band gap", "method": {"name": "HSE06, without phonons or spin–orbit coupling, but for the values that name the coupling", "program": "dft", "known_error": ""}, "notes": ["Coordinates of k are in the reciprocal axes of the conventional cell."], "values": {"band_gap_eV": 3.93, "gap_type": "indirect", "valence_top_at": "zone-boundary point k = (0.5, −0.5, 0)", "conduction_bottom_at": "zone-boundary point k = (0.5, 0, 0)", "least_direct_gap_eV": 3.98, "least_direct_gap_at": "zone-boundary point k = (0.5, 0, 0)", "band_gap_with_spin_orbit_eV": 3.93}, "structure": {"cell": {"a": 9.139, "b": 9.524, "c": 9.695, "alpha": 101.68, "beta": 108.52, "gamma": 114.61}, "sites": [["C", "2i", 0.0068, 0.11, 0.2894], ["C", "2i", 0.0128, 0.7253, 0.1851], ["C", "2i", 0.0409, 0.3096, 0.969], ["C", "2i", 0.0539, 0.9972, 0.334], ["C", "2i", 0.0746, 0.1908, 0.7513], ["C", "2i", 0.1304, 0.2829, 0.3733], ["C", "2i", 0.1731, 0.2568, 0.033], ["C", "2i", 0.2233, 0.0599, 0.4563], ["C", "2i", 0.236, 0.2373, 0.9046], ["C", "2i", 0.2443, 0.6338, 0.7413], ["C", "2i", 0.2762, 0.7151, 0.6404], ["C", "2i", 0.2992, 0.3445, 0.4943], ["C", "2i", 0.3034, 0.1149, 0.8945], ["C", "2i", 0.3444, 0.2309, 0.5334], ["C", "2i", 0.3793, 0.6936, 0.8928], ["C", "2i", 0.4195, 0.0854, 0.1562], ["C", "2i", 0.4445, 0.8556, 0.6926], ["C", "2i", 0.4507, 0.1659, 0.0546], ["H", "2i", 0.0101, 0.6377, 0.9615], ["H", "2i", 0.1147, 0.7076, 0.2601], ["H", "2i", 0.0945, 0.3705, 0.3399], ["H", "2i", 0.1045, 0.1371, 0.0444], ["H", "2i", 0.1191, 0.24, 0.6699], ["H", "2i", 0.1144, 0.5229, 0.7023], ["H", "2i", 0.1912, 0.8593, 0.8391], ["H", "2i", 0.1706, 0.6692, 0.5223], ["H", "2i", 0.26, 0.9732, 0.4904], ["H", "2i", 0.2843, 0.3452, 0.1492], ["H", "2i", 0.2879, -0.0226, 0.1184], ["H", "2i", 0.3476, 0.3601, 0.9298], ["H", "2i", 0.3621, 0.1252, 0.8114], ["H", "2i", 0.3526, 0.6299, 0.9708], ["H", "2i", 0.3924, 0.4784, 0.5565], ["H", "2i", 0.4726, 0.9194, 0.6152], ["N", "2i", 0.1537, 0.9455, 0.8392], ["Br", "2i", 0.4211, 0.6895, 0.3062]], "relaxed_in": "r²SCAN+rVV10", "starting_structure": "a measured one from the Crystallography Open Database"}, "ground_state": {"method": "r²SCAN+rVV10", "program": "dft", "energy_above_hull_meV_per_atom": 207, "band_gap_eV": 3.13, "magnetic_order": "none"}, "notes_on_the_results": {"notes": ["Spin–orbit coupling doesn't change the gap in r²SCAN on this structure, and so is taken not to change HSE06's.", "The remaining notes are on the crystal's structure and ground state.", "Its volume ends 7% smaller than in the measured structure from which it began. The calculation leaves out thermal and zero-point expansion."]}, "run_times": {"this_property": ["HSE06 single point with band energies (72 atoms, 8 k-points, bands at 4 k-points): 26 s on 32 vCPUs (Intel Xeon).", "r²SCAN single point, 2 runs (72 atoms): 14 s (18 k-points) and 57 s (4×4×4 k-mesh) on 16 vCPUs (Intel Xeon).", "r²SCAN single point with band energies, 2 runs (72 atoms, 18 k-points): 18 s (bands at 14 k-points) and 42 s (bands at 80 k-points) on 16 vCPUs (Intel Xeon).", "r²SCAN+SOC single point with band energies (72 atoms, 18 k-points, with a search for the band edges over many further k-points): 34 s on 16 vCPUs (Intel Xeon).", "Together these used 58 vCPU-minutes.", "Of these, the runs added for a study of the band edges with spin–orbit coupling (methods run: r²SCAN, r²SCAN+SOC) used 44 vCPU-minutes.", "A calculation may also rest on runs that weren't added for it."]}}